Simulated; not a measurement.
{"material": "P4₂/mnm TiO₂(101) on P6₃/mmc Ru(0001)", "what": "A dielectric film's permittivity, and the inverse capacitance of its ideal interface, calculated in r²SCAN+rVV10", "check_against_measurements": "The interface capacitance from this method failed its check against measurements, so it is only an ideal, abrupt interface's and shouldn't be taken for a real device's. On six measured capacitors it did worse than guessing, being about 60 m²/F too low for two of amorphous Al₂O₃, for which sapphire stood in, and from 7 too low to 9 too high for the others. The permittivities were far better than guessing, but also missed the bars that were set beforehand: the static one through a few crystals with soft modes, and the electronic one narrowly.", "cell": {"method": "Both lattices are from r²SCAN+rVV10 in VASP, and the electrode is strained to fit the film. This is the pair's smallest fit, whose faces needn't be those that would grow. The learned potential PET-MAD, with D3's dispersion, relaxed 32 placings and chose the endings and how the two lie. r²SCAN+rVV10 in our DFT code then relaxed the stack to 0.01 eV/Å, within any symmetry that it nearly had, and with the electrode's last 3 Å held where that potential left it. The DFT runs have no spin. It wasn't searched for unstable modes, and nothing tests whether the two would react.", "film": {"bulk_lattice_lengths_A": [4.587, 4.587, 2.957], "atoms": 54, "thickness_between_outer_atoms_A": 21.2, "plane_at_the_interface_before_relaxing": "2 O"}, "electrode": {"bulk_lattice_lengths_A": [2.699, 2.699, 4.267], "atoms": 24, "thickness_between_outer_atoms_A": 10.5, "plane_at_the_interface_before_relaxing": "4 Ru", "strain_in_the_plane": "+1.1% and −1.9%"}, "shortest_distance_across": "2.02 Å, from the electrode's Ru to the film's O"}, "definitions": "The permittivity is along the film's normal. For a film of thickness t, 1/C per area is t/(ε ε₀) plus this one interface's inverse capacitance, and a capacitor's other interface adds its own. t counts from where the film would begin if all its atoms had the density of its middle, and each Å by which that plane is moved into the film adds 11.29/ε m²/F. A negative value only means that the film acts thinner than t. The added oxide thickness is the same quantity in Å of SiO₂. The electrode's imperfect screening is included. A small part of that, the Fermi level's rise within its bands, was worked out from its levels outside the program. Here t counts from 1.44 Å above the electrode's highest atom. Our DFT code's own output counts t from the input's dielectric_boundary, midway between the two sides, and lacks that small part, so it prints another value.", "with_relaxed_ions": {"method": "r²SCAN+rVV10, on 6×5 k-points with 0.15 eV of Gaussian smearing. A charged sheet over the film draws in 3×10¹² electrons per cm², and the values come from a straight line through the potential's change in the film. The ions relax in its field, at 0 K, with the film free along its normal and in shear but clamped in its plane. Constant forces cancel those that the first relaxation left.", "program": "Our DFT code (PAW, 500 eV)", "known_error": "The permittivity was a median of 4% from measurements at room temperature, on 39 crystals, but four of the five measured above 30 came out 18 to 110% too high. The inverse capacitance failed its check, and in trials on about 40 stacks a thicker film, a tighter relaxation or an electrode's finer k-mesh moved it by up to 0.8 m²/F, but for one that then fell into another structure. Along one direction, this crystal's permittivity was 110% too high in a stack and 230% in the bulk.", "warnings": ["Some of these results are doubtful; see the notes after them."], "why_null": "The film is too thin or uneven for one permittivity, which varies by 20% in its middle.", "errors_from_the_lines_bend_and_any_leak_alone": {"permittivity": 60.0, "inverse_capacitance_m2_per_F": 0.09}, "static_permittivity": null, "inverse_interface_capacitance_m2_per_F": -0.8, "added_oxide_thickness_A": -0.3, "notes_on_the_results": {"warnings": ["The gate stack's results may be inaccurate because the permittivity varies by 20.0% near the middle of the film. Use a thicker film of one material.", "So high a permittivity rests on a soft mode, and is very sensitive to the lattice and the temperature."]}}, "with_frozen_ions": {"method": "r²SCAN+rVV10, on 6×5 k-points with 0.15 eV of Gaussian smearing. A charged sheet over the film draws in 3×10¹² electrons per cm², and the values come from a straight line through the potential's change in the film. The ions are frozen.", "program": "Our DFT code (PAW, 500 eV)", "known_error": "The permittivity was 5% too high on average, against 36 measured crystals. This inverse capacitance wasn't compared with measurements. A k-mesh twice as fine moved it by up to 0.3 m²/F on ten electrodes. VASP repeated it within 0.5 on five of the six stacks that had a value in both codes.", "warnings": ["Some of these results are doubtful; see the notes after them."], "errors_from_the_lines_bend_and_any_leak_alone": {"permittivity": 0.1, "inverse_capacitance_m2_per_F": 0.3}, "electronic_permittivity": 7.48, "inverse_interface_capacitance_m2_per_F": -2.3, "added_oxide_thickness_A": -0.8, "notes_on_the_results": {"warnings": ["The gate stack's results may be far off because 0.5% of the carriers leaked into the film. Try fewer carriers or a smaller smearing width. If the film atoms closest to the channel are conducting, move dielectric_boundary past them.", "The gate stack's results may be inaccurate because the permittivity varies by 1.5% near the middle of the film. Use a thicker film of one material."]}}, "bulk_crystal": {"method": "The dielectric response of the film's bulk crystal in r²SCAN+rVV10, along the film's normal, at 0 K and in a fixed cell", "program": "our DFT code", "known_error": "Against measurements, the electronic value was 5% too high on average (41 crystals). The static one was a median of 5% off (43), but up to 60% too high where a mode is soft, and over three times too high in rutile.", "warnings": ["Some of these results are doubtful; see the notes after them."], "pressure_at_this_lattice_GPa": -1.0, "static_permittivity": 476.0, "electronic_permittivity": 7.46, "notes_on_the_results": {"warnings": ["The static dielectric tensor may be off by 0.2% because a polar mode is soft. Rerun with .accuracy('high') and without any SCF tolerance, then compare the two tensors."]}}, "structure": {"about": "As relaxed above. The first 54 atoms are the film's.", "cell_in_the_plane_A": [[4.587, 0.0], [0.0, 5.458]], "symbols": "O O Ti Ti O O O O Ti Ti O O O O Ti Ti O O O O Ti Ti O O O O Ti Ti O O O O Ti Ti O O O O Ti Ti O O O O Ti Ti O O O O Ti Ti O O Ru Ru Ru Ru Ru Ru Ru Ru Ru Ru Ru Ru Ru Ru Ru Ru Ru Ru Ru Ru Ru Ru Ru Ru", "positions_A": "1.41 0.52 39.76; 1.08 3.25 39.76; 0.33 1.82 38.96; 2.17 4.55 38.97; 3.30 2.88 38.32; 3.78 0.15 38.31; 1.48 4.41 37.29; 1.01 1.68 37.29; 4.56 0.08 36.61; 2.52 2.81 36.61; 3.29 1.28 35.81; 3.79 4.01 35.81; 1.51 2.81 34.85; 0.98 0.08 34.85; 0.16 4.02 34.06; 2.33 1.29 34.07; 3.29 5.15 33.33; 3.79 2.42 33.33; 1.49 1.20 32.36; 1.00 3.93 32.35; 0.06 2.36 31.62; 2.43 5.10 31.62; 3.29 3.55 30.85; 3.79 0.82 30.85; 1.50 5.06 29.88; 0.99 2.33 29.88; 0.12 0.79 29.11; 2.37 3.52 29.13; 3.29 1.96 28.37; 3.79 4.68 28.37; 1.49 3.46 27.40; 0.99 0.73 27.40; 0.09 4.62 26.65; 2.40 1.92 26.65; 3.29 0.35 25.90; 3.79 3.08 25.89; 1.50 1.87 24.92; 0.99 4.60 24.92; 0.10 3.03 24.14; 2.40 0.30 24.20; 3.28 4.21 23.41; 3.79 1.48 23.41; 1.49 0.27 22.44; 0.98 3.00 22.44; 0.11 1.40 21.68; 2.37 4.20 21.69; 3.27 2.60 20.96; 3.78 -0.13 20.94; 1.48 4.14 19.96; 0.98 1.41 19.95; 4.67 5.19 19.17; 2.42 2.46 19.31; 3.35 1.03 18.57; 3.69 3.75 18.56; 1.88 3.81 6.00; 1.13 5.18 8.06; 1.89 3.81 10.19; 1.14 5.18 12.33; 1.89 3.81 14.46; 1.16 5.20 16.51; 1.88 1.08 6.00; 1.13 2.45 8.06; 1.89 1.08 10.19; 1.14 2.45 12.34; 1.90 1.09 14.47; 1.15 2.44 16.50; 4.18 5.18 6.00; 3.43 1.08 8.06; 4.18 5.18 10.18; 3.44 1.08 12.35; 4.21 5.18 14.48; 3.44 1.08 16.55; 4.18 2.45 6.00; 3.43 3.81 8.06; 4.18 2.45 10.18; 3.44 3.82 12.34; 4.19 2.45 14.47; 3.45 3.81 16.55"}, "run_times": ["structure search with the learned potential PET-MAD and D3 (78 atoms): 157 s on 16 vCPUs (AMD EPYC).", "r²SCAN+rVV10 relaxation of the stack in our DFT code (78 atoms): 474 s on 16 vCPUs (AMD EPYC).", "r²SCAN+rVV10 gating of the stack with frozen ions in our DFT code (78 atoms): 418 s on 16 vCPUs (AMD EPYC).", "r²SCAN+rVV10 gating of the stack with relaxed ions in our DFT code (78 atoms): 2,166 s on 32 vCPUs (AMD EPYC).", "r²SCAN+rVV10 dielectric response of the bulk crystal in our DFT code (6 atoms): 30 s on 16 vCPUs (Intel Xeon)."]}